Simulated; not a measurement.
{"formula": "Co3B7O13I", "space_group": "R3c", "property": "relaxed structure and formation energy", "method": {"name": "r²SCAN+U (U = 2.3 eV on Co)", "program": "dft", "known_error": "On oxides and halides with a U in our tests, it missed measured formation enthalpies by 0.03 eV per atom and volumes by 1% on average. Its competing phases and elements may have used any of our builds. Put on one zero, their energies agreed within 0.13 meV per atom in nine of ten, but about one magnetic run in fifty ended in another state."}, "notes": ["A learned potential took the relaxation's first steps, and DFT finished it. No distortion of lower symmetry was looked for, except any that an order of spins or orbitals brings, so the crystal may be unstable against one.", "The values with spin–orbit coupling rest on a further run, with no atom moved and the spins started along c. All the others leave it out.", "The hull is built from a list of measured and predicted phases of these elements, in the same method. Most of those were relaxed by a learned potential and then loosely by DFT, which in a few left the potential's cell as it was.", "The energies of the metals with a U, and of O₂, F₂ and Cl₂, each have a shift that is fitted to measured formation enthalpies.", "A label such as B1 counts that element's sites, in the structure's order.", "In our tests on oxides, the gap in r²SCAN with a U missed measured ones by 0.5 eV on average, and was about as often too wide as too narrow.", "With spin–orbit coupling a gap in r²SCAN+U is usually too narrow, so it needn't be nearer the real one than the gap without.", "r²SCAN+U can choose the wrong magnetic order, or give one to a crystal that really has none.", "With a U, an order of the d orbitals can distort a crystal far more than it really does."], "caution": "Some of these results are doubtful; see the notes after them.", "structure": {"cell": {"a": 8.583, "c": 21.198}, "sites": [["Co", "18b", 0.0236, 0.5106, 0], ["B", "6a", 0, 0, 0.1014], ["B", "18b", 0.0026, 0.501, 0.2528], ["B", "18b", 0.1015, 0.2042, 0.4754], ["O", "6a", 0, 0, 0.4932], ["O", "18b", 0.0008, 0.1601, 0.6059], ["O", "18b", 0.0225, 0.2188, 0.9163], ["O", "18b", 0.0248, 0.4378, 0.6915], ["O", "18b", 0.0728, 0.3761, 0.134], ["I", "6a", 0, 0, 0.2573]], "relaxed_in": "r²SCAN+U (U = 2.3 eV on Co)", "before_relaxation": {"source": "a measured one from the Crystallography Open Database", "space_group": "F-43c", "cell": {"a": 12.11}, "sites": [["Co", "24c", 0, 0.25, 0.25], ["B", "24d", 0.25, 0, 0], ["B", "32e", 0.08, 0.08, 0.08], ["O", "8a", 0, 0, 0], ["O", "96h", 0.0181, 0.0978, 0.1797], ["I", "8b", 0.25, 0.25, 0.25]]}}, "values": {"formation_energy_eV_per_atom": -2.28, "energy_above_hull_meV_per_atom": 0, "band_gap_eV": 3.49, "gap_is_direct": false, "least_direct_gap_eV": 3.5, "density_g_per_cm3": 4.33, "volume_Å3_per_atom": 9.39, "magnetic_order": "antiferromagnetic", "kind_of_order_is_decided_in_this_method": true, "net_moment_μB_per_formula_unit": 0.0, "formation_energy_with_spin_orbit_eV_per_atom": -2.278, "band_gap_with_spin_orbit_eV": 3.36, "dimensions_of_bonding": 3, "is_polar": true, "nearest_neighbours_Å": {"B–O": 1.37, "Co–O": 2.03, "Co–I": 2.81}, "neighbours": {"Co": "4 O (1 at 2.03, 1 at 2.07 and 2 at 2.09 Å) and 2 I at 2.81 and 3.28 Å [CoO₄I₂ octahedron, uneven bonds, angles 76 to 103°; 4 more O at 3.07 to 3.25 Å]", "B1": "3 O at 1.37 Å", "B2 and B3": "4 O at 1.44 to 1.56 Å", "O1": "3 B at 1.56 Å", "O2, O3, O4 and O5": "2 B at 1.37 to 1.50 Å (116 to 120° apart) and 1 Co at 2.03 to 2.09 Å", "I": "6 Co (3 at 2.81 and 3 at 3.28 Å)"}, "shortest_distances_of_other_pairs_Å": {"Co–B": 2.99, "Co–Co": 3.99}, "lowest_mixture_of_other_formulas": [{"formula": "CoB4O7", "space_group": "Pbca", "share_of_atoms": 0.65, "formation_energy_eV_per_atom": -2.457, "structure_is_from": "the Materials Project"}, {"formula": "Co4B6O13", "space_group": "I-43m", "share_of_atoms": 0.287, "formation_energy_eV_per_atom": -2.239, "structure_is_from": "the Materials Project"}, {"formula": "CoI2", "space_group": "Ibam", "share_of_atoms": 0.062, "formation_energy_eV_per_atom": -0.319, "structure_is_from": "our own calculations"}], "energy_above_that_mixture_meV_per_atom": -19}, "measured": ["The calculation began from the structure of COD 1511664 (Izvestiya Akademii Nauk SSSR, Neorganicheskie Materialy 16, 142, 1980).", "Measured on Co3B7IO13 (F-43c): volume 9.25 Å³/atom (diffraction)."], "notes_on_the_results": {"notes": ["The crystal's relaxation began in space group F-43c with 48 atoms in the primitive cell, and didn't keep that symmetry.", "Through its 4 O and 2 I, Co shares corners with 10 Co (Co–I–Co 89 to 179°) and 8 B. Through its 3 O, B1 shares corners with 3 Co and 3 B (B–O–B 119°). Through its 4 O, B2 shares corners with 4 Co and 4 B (B–O–B 116 to 120°). Through its 4 O, B3 shares corners with 3 Co and 5 B (B–O–B 114 to 120°).", "The formation energy is relative to Co's fitted energy, α-rhombohedral B, O₂'s fitted energy and solid I₂.", "The CoI₂ in the mixture lies 21 meV per atom below a measured form, which is in space group P-3m1 (COD 9009100).", "Another structure of this formula, one from the Materials Project in space group Iba2, lies 3 meV per atom above the crystal, which counts as a tie, and has nearly the same volume.", "Occupations of the d shells' natural orbitals, out of 1 for each spin, with U = 2.3 eV on Co: Co, majority 1.00 × 4, 0.99 and minority 1.00, 0.99, 0.13, 0.08, 0.04.", "The electrons with a U may settle in several states, and this is the lowest that a search found in this cell. The orbitals with a U have less symmetry than the starting structure, and the atoms were free to follow.", "The band gap is indirect, from the zone-boundary point k = (0, 0.5, 1) to a point near k = (0.2, 0.13, 0.07). The least direct gap lies at Γ. Here k is in the reciprocal axes of the conventional cell.", "Its band edges weren't searched for again with spin–orbit coupling, so its gap with that may be too wide."]}, "run_times": {"relaxation_and_ground_state": ["The learned potential PET-OMat, first guess at the structure, which DFT may not use (48 atoms): 11 s on 4 vCPUs (AMD EPYC).", "r²SCAN+U single point (48 atoms, 3×3×3 k-mesh, spin-polarised): 94 s on 4 vCPUs (AMD EPYC).", "r²SCAN+U search for the lowest filling of the orbitals, 2 runs (48 atoms, spin-polarised, light settings): 52 s (9 k-points) and 7.7 min (2×2×2 k-mesh) on 16 vCPUs (AMD EPYC).", "r²SCAN+U search for the lowest filling of the orbitals (48 atoms, 9 k-points, spin-polarised, light settings): 12 min on 4 vCPUs (AMD EPYC).", "r²SCAN+U single point, 2 runs (48 atoms, 3×3×3 k-mesh): 21 s (light settings) and 74 s (spin-polarised) on 4 vCPUs (AMD EPYC).", "r²SCAN+U single point, 23 runs (spin-polarised): from 16 s (48 atoms, 32 k-points, light settings) to 3.4 min (48 atoms, 108 k-points) on 16 vCPUs (AMD EPYC), summing to 17 min.", "r²SCAN+U relaxation, 3 runs (48 atoms, 3×3×3 k-mesh, spin-polarised): from 49 s (6 steps) to 82 s (11 steps) on 16 vCPUs (AMD EPYC), summing to 3.1 min.", "r²SCAN+U single point with band energies, 3 runs (48 atoms, spin-polarised): from 49 s (16 k-points, bands at 15 k-points) to 4.8 min (108 k-points, bands at 121 k-points) on 16 vCPUs (AMD EPYC), summing to 10 min.", "r²SCAN+U+SOC single point with band energies (48 atoms, 16 k-points, bands at 15 k-points): 96 s on 16 vCPUs (AMD EPYC).", "Together these used 12 vCPU-hours."]}}